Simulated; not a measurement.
{"formula": "Zn", "space_group": "P6_3/mmc", "property": "optical phonons", "units": {"highest phonon at Γ without LO–TO splitting": "cm⁻¹", "highest phonon at Γ with LO–TO splitting": "cm⁻¹"}, "notes": ["The starting structure is a measured one from the Crystallography Open Database, with 2 atoms in the primitive cell.", "A method without structure_from relaxed the crystal itself. Its time sums all of its runs on this crystal, with any search of magnetic orders. A method with structure_from starts from that ground state, whose runs its time leaves out, and so does one with relaxed_again_from, which then relaxes the crystal by its own method. Runs on elements and free atoms, which many crystals share, are mostly left out too. Machines differ, so like runs' times can differ severalfold. K-points are counted before symmetry."], "calculated": {"learned potentials": [{"method": "PET-MAD, harmonic, on a structure that the potential relaxed and DFT didn't", "program": "the learned potential PET-MAD", "relaxed_again_from": "r²SCAN", "calculation": "harmonic phonons in a learned potential", "qualified_as": {"highest phonon at Γ with LO–TO splitting": "the same as without the splitting, since it has no polar mode"}, "notes": ["A mode with * that lies below the lowest calculated one may be the interpolation's own error."], "caution": "Some of these results are doubtful; see the notes after them.", "values": {"highest phonon at Γ without LO–TO splitting": 113, "highest phonon at Γ with LO–TO splitting": 113}, "vCPU_hours": 0.021, "longest_run": "phonopy, phonon spectrum and thermal properties from given force constants (2 atoms): 1 s on 4 vCPUs (Intel Xeon)", "notes_on_the_results": {"notes": ["Stability: there are imaginary modes at 5 of the 14 wavevectors that were calculated.", "With every imaginary mode, which is 7.8% of all, taken as a real one of the same size, the sums over the zone give a mean frequency of 122 cm⁻¹, a zero-point energy of 22.6 meV per atom, and at 298 K an entropy of 45.3 and a heat capacity of 24.0 J/(K·mol of atoms)."]}}, {"method": "PET-OMAD, harmonic, on a structure that the potential relaxed and DFT didn't", "program": "the learned potential PET-OMAD", "relaxed_again_from": "r²SCAN", "calculation": "harmonic phonons in a learned potential", "qualified_as": {"highest phonon at Γ with LO–TO splitting": "the same as without the splitting, since it has no polar mode"}, "values": {"highest phonon at Γ without LO–TO splitting": 159, "highest phonon at Γ with LO–TO splitting": 159}, "vCPU_hours": 0.012, "longest_run": "phonopy, phonon spectrum and thermal properties from given force constants (2 atoms): 1 s on 4 vCPUs (Intel Xeon)"}, {"method": "PET-OMat, harmonic, on a structure that the potential relaxed and DFT didn't", "program": "the learned potential PET-OMat", "relaxed_again_from": "r²SCAN", "calculation": "harmonic phonons in a learned potential", "qualified_as": {"highest phonon at Γ with LO–TO splitting": "the same as without the splitting, since it has no polar mode"}, "values": {"highest phonon at Γ without LO–TO splitting": 170, "highest phonon at Γ with LO–TO splitting": 170}, "vCPU_hours": 0.016, "longest_run": "phonopy, phonon spectrum and thermal properties from given force constants (2 atoms): 1 s on 4 vCPUs (Intel Xeon)"}], "the local density approximation": [{"method": "LDA", "program": "our DFT code", "structure_from": "LDA", "calculation": "lattice dynamics at Γ", "qualified_as": {"highest phonon at Γ with LO–TO splitting": "the same as without the splitting, since it has no polar mode"}, "values": {"highest phonon at Γ without LO–TO splitting": 170, "highest phonon at Γ with LO–TO splitting": 170}, "vCPU_hours": 0.071, "longest_run": "Our DFT code, LDA DFPT Γ-point phonons with their ground state (2 atoms, 8,750 k-points): 16 s on 16 vCPUs (AMD EPYC)"}], "GGAs": [{"method": "AM05", "program": "VASP 6.6.1", "structure_from": "AM05", "calculation": "lattice dynamics at Γ", "qualified_as": {"highest phonon at Γ with LO–TO splitting": "the same as without the splitting, since it has no polar mode"}, "values": {"highest phonon at Γ without LO–TO splitting": 148, "highest phonon at Γ with LO–TO splitting": 148}}, {"method": "BLYP", "program": "our DFT code", "structure_from": "BLYP", "calculation": "lattice dynamics at Γ", "qualified_as": {"highest phonon at Γ with LO–TO splitting": "the same as without the splitting, since it has no polar mode"}, "caution": "Some of these results are doubtful; see the notes after them.", "values": {"highest phonon at Γ without LO–TO splitting": 69.0, "highest phonon at Γ with LO–TO splitting": 69.0}, "vCPU_hours": 0.071, "longest_run": "Our DFT code, BLYP DFPT Γ-point phonons with their ground state (2 atoms, 6,875 k-points): 16 s on 16 vCPUs (AMD EPYC)", "notes_on_the_results": {"notes": ["Its relaxation moved far from the starting structure, so its bonding may differ from the real crystal's."]}}, {"method": "PBE", "program": "our DFT code", "structure_from": "PBE", "calculation": "lattice dynamics at Γ", "qualified_as": {"highest phonon at Γ with LO–TO splitting": "the same as without the splitting, since it has no polar mode"}, "values": {"highest phonon at Γ without LO–TO splitting": 132, "highest phonon at Γ with LO–TO splitting": 132}, "vCPU_hours": 0.053, "longest_run": "Our DFT code, PBE DFPT Γ-point phonons with their ground state (2 atoms, 8,125 k-points): 12 s on 16 vCPUs (AMD EPYC)"}, {"method": "PBEsol", "program": "our DFT code", "structure_from": "PBEsol", "calculation": "lattice dynamics at Γ", "qualified_as": {"highest phonon at Γ with LO–TO splitting": "the same as without the splitting, since it has no polar mode"}, "values": {"highest phonon at Γ without LO–TO splitting": 159, "highest phonon at Γ with LO–TO splitting": 159}, "vCPU_hours": 0.062, "longest_run": "Our DFT code, PBEsol DFPT Γ-point phonons with their ground state (2 atoms, 8,750 k-points): 14 s on 16 vCPUs (AMD EPYC)"}, {"method": "PBEsol, harmonic, on the crystal relaxed again in that", "program": "our DFT code", "relaxed_again_from": "r²SCAN", "calculation": "harmonic phonons", "qualified_as": {"highest phonon at Γ with LO–TO splitting": "the same as without the splitting, since it has no polar mode"}, "values": {"highest phonon at Γ without LO–TO splitting": 158, "highest phonon at Γ with LO–TO splitting": 158}, "vCPU_hours": 1.5, "longest_run": "Our DFT code, PBEsol single point (8 atoms, 2,688 k-points): 95 s on 16 vCPUs (Intel Xeon)"}, {"method": "revPBE", "program": "our DFT code", "structure_from": "revPBE", "calculation": "lattice dynamics at Γ", "qualified_as": {"highest phonon at Γ with LO–TO splitting": "the same as without the splitting, since it has no polar mode"}, "values": {"highest phonon at Γ without LO–TO splitting": 132, "highest phonon at Γ with LO–TO splitting": 132}, "vCPU_hours": 0.058, "longest_run": "Our DFT code, revPBE DFPT Γ-point phonons with their ground state (2 atoms, 7,488 k-points): 13 s on 16 vCPUs (AMD EPYC)"}, {"method": "RPBE", "program": "our DFT code", "structure_from": "RPBE", "calculation": "lattice dynamics at Γ", "qualified_as": {"highest phonon at Γ with LO–TO splitting": "the same as without the splitting, since it has no polar mode"}, "values": {"highest phonon at Γ without LO–TO splitting": 118, "highest phonon at Γ with LO–TO splitting": 118}, "vCPU_hours": 0.12, "longest_run": "Our DFT code, RPBE DFPT Γ-point phonons with their ground state (2 atoms, 7,488 k-points): 26 s on 16 vCPUs (Intel Xeon)"}], "GGAs with dispersion forces": [{"method": "optB86b-vdW", "program": "VASP 6.6.1", "structure_from": "optB86b-vdW", "calculation": "lattice dynamics at Γ", "qualified_as": {"highest phonon at Γ with LO–TO splitting": "the same as without the splitting, since it has no polar mode"}, "values": {"highest phonon at Γ without LO–TO splitting": 132, "highest phonon at Γ with LO–TO splitting": 132}}, {"method": "optB88-vdW", "program": "VASP 6.6.1", "structure_from": "optB88-vdW", "calculation": "lattice dynamics at Γ", "qualified_as": {"highest phonon at Γ with LO–TO splitting": "the same as without the splitting, since it has no polar mode"}, "values": {"highest phonon at Γ without LO–TO splitting": 106, "highest phonon at Γ with LO–TO splitting": 106}}, {"method": "PBE+D3", "program": "our DFT code", "structure_from": "PBE+D3", "calculation": "lattice dynamics at Γ", "qualified_as": {"highest phonon at Γ with LO–TO splitting": "the same as without the splitting, since it has no polar mode"}, "values": {"highest phonon at Γ without LO–TO splitting": 171, "highest phonon at Γ with LO–TO splitting": 171}, "vCPU_hours": 0.053, "longest_run": "Our DFT code, PBE+D3 DFPT Γ-point phonons with their ground state (2 atoms, 8,750 k-points): 12 s on 16 vCPUs (AMD EPYC)"}, {"method": "revPBE+D3", "program": "our DFT code", "structure_from": "revPBE+D3", "calculation": "lattice dynamics at Γ", "qualified_as": {"highest phonon at Γ with LO–TO splitting": "the same as without the splitting, since it has no polar mode"}, "values": {"highest phonon at Γ without LO–TO splitting": 192, "highest phonon at Γ with LO–TO splitting": 192}, "vCPU_hours": 0.071, "longest_run": "Our DFT code, revPBE+D3 DFPT Γ-point phonons with their ground state (2 atoms, 8,750 k-points): 16 s on 16 vCPUs (AMD EPYC)"}, {"method": "vdW-DF-cx", "program": "VASP 6.6.1", "structure_from": "vdW-DF-cx", "calculation": "lattice dynamics at Γ", "qualified_as": {"highest phonon at Γ with LO–TO splitting": "the same as without the splitting, since it has no polar mode"}, "values": {"highest phonon at Γ without LO–TO splitting": 144, "highest phonon at Γ with LO–TO splitting": 144}}, {"method": "vdW-DF2", "program": "VASP 6.6.1", "structure_from": "vdW-DF2", "calculation": "lattice dynamics at Γ", "qualified_as": {"highest phonon at Γ with LO–TO splitting": "the same as without the splitting, since it has no polar mode"}, "caution": "Some of these results are doubtful; see the notes after them.", "values": {"highest phonon at Γ without LO–TO splitting": 51.2, "highest phonon at Γ with LO–TO splitting": 51.2}, "notes_on_the_results": {"notes": ["Its relaxation moved far from the starting structure, so its bonding may differ from the real crystal's."]}}], "meta-GGAs": [{"method": "LAK", "program": "VASP 6.6.1", "structure_from": "LAK", "calculation": "lattice dynamics at Γ", "qualified_as": {"highest phonon at Γ with LO–TO splitting": "the same as without the splitting, since it has no polar mode"}, "values": {"highest phonon at Γ without LO–TO splitting": 172, "highest phonon at Γ with LO–TO splitting": 172}}, {"method": "MS2", "program": "VASP 6.6.1", "structure_from": "MS2", "calculation": "lattice dynamics at Γ", "qualified_as": {"highest phonon at Γ with LO–TO splitting": "the same as without the splitting, since it has no polar mode"}, "values": {"highest phonon at Γ without LO–TO splitting": 145, "highest phonon at Γ with LO–TO splitting": 145}}, {"method": "OFR2", "program": "VASP 6.6.1", "structure_from": "OFR2", "calculation": "lattice dynamics at Γ", "qualified_as": {"highest phonon at Γ with LO–TO splitting": "the same as without the splitting, since it has no polar mode"}, "values": {"highest phonon at Γ without LO–TO splitting": 130, "highest phonon at Γ with LO–TO splitting": 130}}, {"method": "revTPSS", "program": "VASP 6.6.1", "structure_from": "revTPSS", "calculation": "lattice dynamics at Γ", "qualified_as": {"highest phonon at Γ with LO–TO splitting": "the same as without the splitting, since it has no polar mode"}, "values": {"highest phonon at Γ without LO–TO splitting": 186, "highest phonon at Γ with LO–TO splitting": 186}}, {"method": "r²SCAN", "program": "our DFT code", "structure_from": "r²SCAN", "calculation": "lattice dynamics at Γ", "qualified_as": {"highest phonon at Γ with LO–TO splitting": "the same as without the splitting, since it has no polar mode"}, "values": {"highest phonon at Γ without LO–TO splitting": 151, "highest phonon at Γ with LO–TO splitting": 151}, "vCPU_hours": 0.18, "longest_run": "Our DFT code, r²SCAN DFPT Γ-point phonons with their ground state (2 atoms, 8,750 k-points): 40 s on 16 vCPUs (Intel Xeon)"}, {"method": "r²SCAN+D3", "program": "our DFT code", "structure_from": "r²SCAN+D3", "calculation": "lattice dynamics at Γ", "qualified_as": {"highest phonon at Γ with LO–TO splitting": "the same as without the splitting, since it has no polar mode"}, "values": {"highest phonon at Γ without LO–TO splitting": 169, "highest phonon at Γ with LO–TO splitting": 169}, "vCPU_hours": 0.15, "longest_run": "Our DFT code, r²SCAN+D3 DFPT Γ-point phonons with their ground state (2 atoms, 8,750 k-points): 34 s on 16 vCPUs (AMD EPYC)"}, {"method": "r²SCAN+D4", "program": "our DFT code", "structure_from": "r²SCAN+D4", "calculation": "lattice dynamics at Γ", "qualified_as": {"highest phonon at Γ with LO–TO splitting": "the same as without the splitting, since it has no polar mode"}, "values": {"highest phonon at Γ without LO–TO splitting": 161, "highest phonon at Γ with LO–TO splitting": 161}, "vCPU_hours": 0.049, "longest_run": "Our DFT code, r²SCAN+D4 finite-difference Γ-point phonons with their ground state (2 atoms, 8,750 k-points): 11 s on 16 vCPUs (AMD EPYC)"}, {"method": "r²SCAN+rVV10", "program": "our DFT code", "structure_from": "r²SCAN+rVV10", "calculation": "lattice dynamics at Γ", "qualified_as": {"highest phonon at Γ with LO–TO splitting": "the same as without the splitting, since it has no polar mode"}, "values": {"highest phonon at Γ without LO–TO splitting": 163, "highest phonon at Γ with LO–TO splitting": 163}, "vCPU_hours": 0.058, "longest_run": "Our DFT code, r²SCAN+rVV10 finite-difference Γ-point phonons with their ground state (2 atoms, 8,750 k-points): 13 s on 16 vCPUs (AMD EPYC)"}, {"method": "r²SCAN, harmonic", "program": "our DFT code", "structure_from": "r²SCAN", "calculation": "harmonic phonons", "qualified_as": {"highest phonon at Γ with LO–TO splitting": "the same as without the splitting, since it has no polar mode"}, "values": {"highest phonon at Γ without LO–TO splitting": 151, "highest phonon at Γ with LO–TO splitting": 151}, "vCPU_hours": 2.2, "longest_run": "Our DFT code, r²SCAN single point (8 atoms, 2,688 k-points): 96 s on 16 vCPUs (Intel Xeon)"}, {"method": "SCAN", "program": "VASP 6.6.1", "structure_from": "SCAN", "calculation": "lattice dynamics at Γ", "qualified_as": {"highest phonon at Γ with LO–TO splitting": "the same as without the splitting, since it has no polar mode"}, "values": {"highest phonon at Γ without LO–TO splitting": 133, "highest phonon at Γ with LO–TO splitting": 133}}], "hybrid functionals": [{"method": "B3LYP", "program": "our DFT code", "structure_from": "B3LYP", "calculation": "lattice dynamics at Γ", "qualified_as": {"highest phonon at Γ with LO–TO splitting": "the same as without the splitting, since it has no polar mode"}, "values": {"highest phonon at Γ without LO–TO splitting": 88.0, "highest phonon at Γ with LO–TO splitting": 88.0}, "vCPU_hours": 3.9, "longest_run": "Our DFT code, B3LYP finite-difference Γ-point phonons with their ground state (2 atoms, 7,500 k-points): 7.2 min on 32 vCPUs (AMD EPYC)"}, {"method": "HSE06", "program": "our DFT code", "structure_from": "HSE06", "calculation": "lattice dynamics at Γ", "qualified_as": {"highest phonon at Γ with LO–TO splitting": "the same as without the splitting, since it has no polar mode"}, "values": {"highest phonon at Γ without LO–TO splitting": 129, "highest phonon at Γ with LO–TO splitting": 129}, "vCPU_hours": 2.4, "longest_run": "Our DFT code, HSE06 finite-difference Γ-point phonons with their ground state (2 atoms, 8,125 k-points): 4.4 min on 32 vCPUs (AMD EPYC)"}, {"method": "HSE06+D3", "program": "our DFT code", "structure_from": "HSE06+D3", "calculation": "lattice dynamics at Γ", "qualified_as": {"highest phonon at Γ with LO–TO splitting": "the same as without the splitting, since it has no polar mode"}, "values": {"highest phonon at Γ without LO–TO splitting": 161, "highest phonon at Γ with LO–TO splitting": 161}, "vCPU_hours": 2.0, "longest_run": "Our DFT code, HSE06+D3 finite-difference Γ-point phonons with their ground state (2 atoms, 8,750 k-points): 3.7 min on 32 vCPUs (AMD EPYC)"}, {"method": "HSEsol", "program": "our DFT code", "structure_from": "HSEsol", "calculation": "lattice dynamics at Γ", "qualified_as": {"highest phonon at Γ with LO–TO splitting": "the same as without the splitting, since it has no polar mode"}, "values": {"highest phonon at Γ without LO–TO splitting": 138, "highest phonon at Γ with LO–TO splitting": 138}, "vCPU_hours": 2.6, "longest_run": "Our DFT code, HSEsol finite-difference Γ-point phonons with their ground state (2 atoms, 8,125 k-points): 4.9 min on 32 vCPUs (AMD EPYC)"}, {"method": "PBE0", "program": "our DFT code", "structure_from": "PBE0", "calculation": "lattice dynamics at Γ", "qualified_as": {"highest phonon at Γ with LO–TO splitting": "the same as without the splitting, since it has no polar mode"}, "values": {"highest phonon at Γ without LO–TO splitting": 131, "highest phonon at Γ with LO–TO splitting": 131}, "vCPU_hours": 4.4, "longest_run": "Our DFT code, PBE0 finite-difference Γ-point phonons with their ground state (2 atoms, 8,125 k-points): 8.2 min on 32 vCPUs (Intel Xeon)"}, {"method": "r²SCAN0", "program": "our DFT code", "structure_from": "r²SCAN0", "calculation": "lattice dynamics at Γ", "qualified_as": {"highest phonon at Γ with LO–TO splitting": "the same as without the splitting, since it has no polar mode"}, "values": {"highest phonon at Γ without LO–TO splitting": 131, "highest phonon at Γ with LO–TO splitting": 131}, "vCPU_hours": 4.3, "longest_run": "Our DFT code, r²SCAN0 finite-difference Γ-point phonons with their ground state (2 atoms, 8,125 k-points): 8.0 min on 32 vCPUs (Intel Xeon)"}, {"method": "r²SCANh", "program": "our DFT code", "structure_from": "r²SCANh", "calculation": "lattice dynamics at Γ", "qualified_as": {"highest phonon at Γ with LO–TO splitting": "the same as without the splitting, since it has no polar mode"}, "values": {"highest phonon at Γ without LO–TO splitting": 132, "highest phonon at Γ with LO–TO splitting": 132}, "vCPU_hours": 2.9, "longest_run": "Our DFT code, r²SCANh finite-difference Γ-point phonons with their ground state (2 atoms, 8,125 k-points): 5.3 min on 32 vCPUs (AMD EPYC)"}]}, "without_a_value": [{"methods": ["the dielectric response, on r²SCAN in our DFT code"], "why": "Our set-up doesn't run it: A permittivity needs an insulator, and this crystal has no gap, or almost none. That goes by its ground state in r²SCAN, and not by the real crystal."}, {"methods": ["the dielectric response, on HSE06 in our DFT code"], "why": "Our set-up doesn't run it: A permittivity needs an insulator, and this crystal has no gap, or almost none. That goes by its ground state in HSE06, and not by the real crystal."}, {"methods": ["the dielectric response, on HSE06+D3 in our DFT code"], "why": "Our set-up doesn't run it: A permittivity needs an insulator, and this crystal has no gap, or almost none. That goes by its ground state in HSE06+D3, and not by the real crystal."}, {"methods": ["the dielectric response, on HSEsol in our DFT code"], "why": "Our set-up doesn't run it: A permittivity needs an insulator, and this crystal has no gap, or almost none. That goes by its ground state in HSEsol, and not by the real crystal."}, {"methods": ["the dielectric response, on PBE0 in our DFT code"], "why": "Our set-up doesn't run it: A permittivity needs an insulator, and this crystal has no gap, or almost none. That goes by its ground state in PBE0, and not by the real crystal."}, {"methods": ["the dielectric response, on B3LYP in our DFT code"], "why": "Our set-up doesn't run it: A permittivity needs an insulator, and this crystal has no gap, or almost none. That goes by its ground state in B3LYP, and not by the real crystal."}, {"methods": ["the dielectric response, on r²SCANh in our DFT code"], "why": "Our set-up doesn't run it: A permittivity needs an insulator, and this crystal has no gap, or almost none. That goes by its ground state in r²SCANh, and not by the real crystal."}, {"methods": ["the dielectric response, on r²SCAN0 in our DFT code"], "why": "Our set-up doesn't run it: A permittivity needs an insulator, and this crystal has no gap, or almost none. That goes by its ground state in r²SCAN0, and not by the real crystal."}, {"methods": ["the dielectric response, on LDA in our DFT code"], "why": "Our set-up doesn't run it: A permittivity needs an insulator, and this crystal has no gap, or almost none. That goes by its ground state in LDA, and not by the real crystal."}, {"methods": ["the dielectric response, on PBEsol in our DFT code"], "why": "Our set-up doesn't run it: A permittivity needs an insulator, and this crystal has no gap, or almost none. That goes by its ground state in PBEsol, and not by the real crystal."}, {"methods": ["the dielectric response, on RPBE in our DFT code"], "why": "Our set-up doesn't run it: A permittivity needs an insulator, and this crystal has no gap, or almost none. That goes by its ground state in RPBE, and not by the real crystal."}, {"methods": ["the dielectric response, on revPBE in our DFT code"], "why": "Our set-up doesn't run it: A permittivity needs an insulator, and this crystal has no gap, or almost none. That goes by its ground state in revPBE, and not by the real crystal."}, {"methods": ["the dielectric response, on BLYP in our DFT code"], "why": "Our set-up doesn't run it: A permittivity needs an insulator, and this crystal has no gap, or almost none. That goes by its ground state in BLYP, and not by the real crystal."}, {"methods": ["the dielectric response, on revPBE+D3 in our DFT code"], "why": "Our set-up doesn't run it: A permittivity needs an insulator, and this crystal has no gap, or almost none. That goes by its ground state in revPBE+D3, and not by the real crystal."}, {"methods": ["the dielectric response, on r²SCAN+rVV10 in our DFT code"], "why": "Our set-up doesn't run it: A permittivity needs an insulator, and this crystal has no gap, or almost none. That goes by its ground state in r²SCAN+rVV10, and not by the real crystal."}, {"methods": ["the dielectric response, on r²SCAN+D3 in our DFT code"], "why": "Our set-up doesn't run it: A permittivity needs an insulator, and this crystal has no gap, or almost none. That goes by its ground state in r²SCAN+D3, and not by the real crystal."}, {"methods": ["the dielectric response, on r²SCAN+D4 in our DFT code"], "why": "Our set-up doesn't run it: A permittivity needs an insulator, and this crystal has no gap, or almost none. That goes by its ground state in r²SCAN+D4, and not by the real crystal."}, {"methods": ["the dielectric response, on PBE in our DFT code"], "why": "Our set-up doesn't run it: A permittivity needs an insulator, and this crystal has no gap, or almost none. That goes by its ground state in PBE, and not by the real crystal."}, {"methods": ["the dielectric response, on PBE+D3 in our DFT code"], "why": "Our set-up doesn't run it: A permittivity needs an insulator, and this crystal has no gap, or almost none. That goes by its ground state in PBE+D3, and not by the real crystal."}, {"methods": ["lattice dynamics at Γ, on r²SCAN-L in VASP"], "why": "It gave no result. The electrons did not reach self-consistency in VASP."}]}